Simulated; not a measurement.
{"formula": "La3MgZn2", "space_group": "P4/mmm", "property": "electric field gradients and quadrupole couplings", "method": {"name": "r²SCAN", "program": "dft", "known_error": "In our tests on 74 crystals, 83 quadrupole couplings of various elements lay typically 10% from the measured ones, and within 25% four times in five, though small ones can be far off."}, "notes": ["The gradients are for atoms at rest. Vzz is the tensor's principal value of largest size. A coupling is the size of eQVzz/h, for the isotope's tabulated quadrupole moment Q (Stone, IAEA, INDC(NDS)-0833, 2021). A site's number counts its element's sites in the structure's order."], "caution": "Some of these results are doubtful; see the notes after them.", "structure": {"cell": {"a": 3.805, "c": 11.623}, "sites": [["La", "1a", 0, 0, 0], ["La", "2g", 0, 0, 0.3106], ["Mg", "1d", 0.5, 0.5, 0.5], ["Zn", "2h", 0.5, 0.5, 0.1612]], "relaxed_in": "r²SCAN", "starting_structure": "a calculated one from the Alexandria database"}, "values": {"sites": {"La1": {"Vzz_1e21_V_per_m2": 5.74, "asymmetry": 0.0, "Vzz_axis": "along c (towards a neighbouring La)", "isotope": "139La", "quadrupole_coupling_size_MHz": 28.6, "highest_NQR_line_MHz": 6.13}, "La2": {"Vzz_1e21_V_per_m2": -1.33, "asymmetry": 0.0, "Vzz_axis": "along c", "isotope": "139La", "quadrupole_coupling_size_MHz": 6.64, "highest_NQR_line_MHz": 1.42}, "Mg": {"Vzz_1e21_V_per_m2": 0.24, "asymmetry": 0.0, "isotope": "25Mg", "quadrupole_coupling_size_MHz": 1.14, "highest_NQR_line_MHz": 0.341}, "Zn": {"Vzz_1e21_V_per_m2": 0.03}}}, "ground_state": {"method": "r²SCAN", "program": "dft", "energy_above_hull_meV_per_atom": 1, "magnetic_order": "none"}, "notes_on_the_results": {"notes": ["At Mg and Zn, a coarser mesh of k-points may change the gradient by up to a quarter, or by 0.04 × 10²¹ V/m² where it is small.", "At Zn the asymmetry comes out as 0.00, and 67Zn's coupling and highest NQR line as 0.078 and 0.024 MHz. Only Vzz is given as a value, and it shows only that the gradient is near zero, since in a metal so small a one may be mostly the k-mesh's noise."]}, "run_times": {"this_property": ["r²SCAN single point with electric field gradients (6 atoms, 2,250 k-points): 14 s on 16 vCPUs (AMD EPYC).", "r²SCAN single point with electric field gradients (6 atoms, 1,152 k-points): 23 s on 4 vCPUs (AMD EPYC).", "Together these used 5.3 vCPU-minutes."]}}